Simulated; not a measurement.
{"formula": "KCaBiF6", "space_group": "P-6", "property": "Bader charges", "method": {"name": "r²SCAN, with Bader's analysis of the density", "program": "our DFT code", "known_error": "In our tests on over 100 crystals, our DFT code's and VASP's mean charges of an element differed by 0.01 e in the median, and by about 0.3 e at most, in perchlorates, where our DFT code's match a calculation with all the electrons."}, "notes": ["A Bader charge is not an oxidation state: in a salt it's usually smaller, and in an alloy it also counts how the atoms share the space.", "Our own script averages the atoms' charges, and gives any maximum of the density on a bond between two like atoms of a non-metal or metalloid to those atoms.", "The values leave out spin–orbit coupling.", "The remaining notes are on the crystal's structure and ground state.", "Without spin–orbit coupling, the gap in r²SCAN of a compound of Pb, Bi or Po can be far wider than the real one, as it is in PbTe and Bi₂Te₃.", "With spin–orbit coupling a gap in r²SCAN is usually too narrow, so it needn't be nearer the real one than the gap without."], "structure": {"cell": {"a": 6.346, "c": 3.562}, "sites": [["K", "1a", 0, 0, 0], ["Ca", "1d", "1/3", "2/3", 0.5], ["Bi", "1e", "2/3", "1/3", 0], ["F", "3j", 0.079, 0.4304, 0], ["F", "3k", 0.3833, 0.2843, 0.5]], "relaxed_in": "r²SCAN", "starting_structure": "a calculated one, made by putting other elements into a structure from the Materials Project or the Crystallography Open Database and relaxing it with the learned potential PET-OMat"}, "values": {"mean_charges_e": {"K": 0.89, "Ca": 1.71, "Bi": 2.26, "F": -0.81}, "mean_basin_volumes_Å3": {"K": 17.2, "Ca": 11.6, "Bi": 15.2, "F": 13.4}}, "ground_state": {"method": "r²SCAN", "program": "our DFT code", "energy_above_hull_meV_per_atom": 17, "magnetic_order": "none"}, "run_times": {"this_property": ["Our DFT code, r²SCAN single point with Bader charges (9 atoms, 396 k-points): 19 s on 4 vCPUs (Intel Xeon)."]}}